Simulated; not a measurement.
{"formula": "C10H18N2O6", "space_group": "P2_1", "property": "band gap", "method": {"name": "HSE06, without phonons or spin–orbit coupling, but for the values that name the coupling", "program": "dft", "known_error": "In our tests on crystals of molecules or rare-gas atoms, HSE06's gap was 2 to 4.6 eV narrower than our G₀W₀'s and 3.8 narrower than one measured band gap, though 0.3 above one edge of absorption."}, "notes": ["Coordinates of k are in the reciprocal axes of the conventional cell."], "values": {"band_gap_eV": 4.33, "gap_type": "direct", "valence_top_at": "zone-boundary point k = (0.5, 0, −0.5)", "conduction_bottom_at": "zone-boundary point k = (0.5, 0, −0.5)", "least_direct_gap_eV": 4.33, "band_gap_with_spin_orbit_eV": 4.33}, "structure": {"cell": {"a": 9.571, "b": 6.788, "c": 9.962, "beta": 115.53}, "sites": [["C", "2a", 0.0094, 0, 0.0215], ["C", "2a", 0.0099, 0.976, 0.1555], ["C", "2a", 0.1235, 0.9446, 0.9636], ["C", "2a", 0.1264, 0.8751, 0.2906], ["C", "2a", 0.2446, 0.3586, 0.5599], ["C", "2a", 0.305, 0.4214, 0.723], ["C", "2a", 0.3376, 0.3278, 0.3538], ["C", "2a", 0.3684, 0.4065, 0.507], ["C", "2a", 0.4275, 0.3397, 0.1506], ["C", "2a", 0.4604, 0.4019, 0.3072], ["H", "2a", 0.0237, 0.452, 0.52], ["H", "2a", 0.0885, 0.5335, 0.8295], ["H", "2a", 0.0457, 0.4347, 0.3615], ["H", "2a", 0.0898, 0.5737, 0.0634], ["H", "2a", 0.1248, 0.6209, 0.4757], ["H", "2a", 0.2162, 0.2016, 0.5479], ["H", "2a", 0.2232, 0.3753, 0.2713], ["H", "2a", 0.2542, 0.8288, 0.157], ["H", "2a", 0.337, 0.1664, 0.3549], ["H", "2a", 0.3199, 0.4049, 0.0693], ["H", "2a", 0.3527, 0.8116, 0.8389], ["H", "2a", 0.3795, 0.5669, 0.5065], ["H", "2a", 0.4177, 0.1797, 0.1376], ["H", "2a", 0.4154, 0.048, 0.8568], ["H", "2a", 0.4249, 0.849, 0.6148], ["H", "2a", 0.487, 0.8886, 1.0042], ["H", "2a", 0.4788, 0.349, 0.589], ["H", "2a", 0.4644, 0.5627, 0.3129], ["O", "2a", 0.0948, 0.9846, 0.8337], ["O", "2a", 0.1016, 0.8743, 0.4048], ["O", "2a", 0.2436, 0.7923, 0.287], ["O", "2a", 0.2525, 0.8573, 0.0506], ["O", "2a", 0.2614, 0.5852, 0.7481], ["O", "2a", 0.3999, 0.3058, 0.8171], ["N", "2a", 0.1002, 0.4717, 0.4724], ["N", "2a", 0.4469, 0.9036, 0.8893]], "relaxed_in": "r²SCAN+rVV10", "starting_structure": "a measured one from the Crystallography Open Database"}, "ground_state": {"method": "r²SCAN+rVV10", "program": "dft", "energy_above_hull_meV_per_atom": 123, "band_gap_eV": 3.05, "magnetic_order": "none"}, "notes_on_the_results": {"notes": ["The valence bands are as high at the zone-boundary point k = (0, 0.5, 0.5), to within 0.01 eV.", "Spin–orbit coupling doesn't change the gap in r²SCAN on this structure, and so is taken not to change HSE06's.", "The remaining notes are on the crystal's structure and ground state.", "Its volume ends 5% smaller than in the measured structure from which it began. The calculation leaves out thermal and zero-point expansion."]}, "run_times": {"this_property": ["HSE06 single point with band energies (72 atoms, 12 k-points, bands at 6 k-points): 53 s on 16 vCPUs (Intel Xeon).", "r²SCAN single point, 2 runs (72 atoms): 17 s (72 k-points) and 20 s (24 k-points) on 16 vCPUs.", "r²SCAN single point with band energies, 2 runs (72 atoms, 24 k-points): 39 s (bands at 38 k-points) and 40 s (bands at 70 k-points) on 16 vCPUs.", "r²SCAN+SOC single point with band energies (72 atoms, 24 k-points, with a search for the band edges over many further k-points): 1.8 min on 16 vCPUs (AMD EPYC).", "Together these used 74 vCPU-minutes.", "Of these, the runs added for a study of the band edges with spin–orbit coupling (methods run: r²SCAN, r²SCAN+SOC) used 60 vCPU-minutes.", "A calculation may also rest on runs that weren't added for it."]}}